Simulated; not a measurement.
{"formula": "La3Ni6Ga2", "space_group": "Im-3m", "property": "plasma frequency and Fermi velocity", "method": {"name": "r²SCAN", "program": "The DFT code and BoltzTraP2 26.3.1", "known_error": "In our tests on 28 metals, its plasma frequencies missed the measured ones by 13% in the median and were mostly too high, most of all in the magnets Fe and FeSn, at 1.7 and 2.6 times the measured."}, "notes": ["BoltzTraP2 interpolated the bands from 364 irreducible k-points. The sums over the Fermi surface are at 300 K, without spin–orbit coupling. The plasma frequency is Drude's, unscreened. All electrons are taken to have one mean free path λ, which isn't calculated. Correlations that make electrons heavier are left out."], "structure": {"cell": {"a": 9.081}, "sites": [["La", "12e", 0.2909, 0, 0], ["Ni", "24h", 0, 0.3364, 0.3364], ["Ga", "8c", 0.25, 0.25, 0.25]], "relaxed_in": "r²SCAN", "starting_structure": "a calculated one from the Alexandria database"}, "values": {"plasma_frequency_eV": 1.79, "rms_fermi_velocity_1e5_m_per_s": 1.86, "resistivity_times_mean_free_path_1e-16_ohm_m2": 31.8}, "ground_state": {"method": "r²SCAN", "program": "dft", "energy_above_hull_meV_per_atom": 55, "magnetic_order": "none"}, "notes_on_the_results": {"notes": ["On their own k-mesh, these sums have 0.60 states per eV and atom at the Fermi level."]}, "run_times": {"this_property": ["r²SCAN single point with band energies (22 atoms, 5×5×5 k-mesh, bands at 16 k-points): 34 s on 4 vCPUs (Intel Xeon).", "r²SCAN single point with band energies, 8 runs (22 atoms, 5×5×5 k-mesh): from 14 s (bands at 34 k-points) to 2.3 min (bands at 320 k-points) on 16 vCPUs (Intel Xeon), summing to 10 min.", "BoltzTraP2, band interpolation and Boltzmann transport, 5 runs (22 atoms, 11 bands): from 5 s (16 irreducible k-points) to 10 s (364 irreducible k-points) on 4 vCPUs (AMD EPYC), summing to 32 s.", "Together these used 2.8 vCPU-hours."]}}